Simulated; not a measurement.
{"step": "H in the O vacancy + H on a nearby anion → the vacancy + H₂, in a cell of charge +2", "site": "a vacancy of O", "place": "6.1 Å into the amorphous HfO₂ from interface 1, monolayer MoS₂ under amorphous HfO₂", "stack": "amorphous HfO₂ on monolayer MoS₂", "series": ["the reactions of one O vacancy (at O159, a vacancy of O) in a stack of amorphous HfO₂ on monolayer MoS₂, by the reagent", "the step H in the O vacancy + H on a nearby anion → the vacancy + H₂, in a cell of charge +2, at the O vacancy of amorphous HfO₂ in a stack of amorphous HfO₂ on monolayer MoS₂, by its depth at interface 1, monolayer MoS₂ under amorphous HfO₂"], "model": "The clean cell has 198 atoms and is 12.7 × 11.0 Å in the plane. It repeats 6 Å of monolayer MoS₂ and 13 Å of amorphous HfO₂, with no vacuum. The periodic stack alternates unstrained monolayer MoS₂ with amorphous HfO₂, whose outermost O atoms are 11 Å apart, across van der Waals gaps. One S atom has a weak bond of 2.9 Å to an exposed Hf. The oxide's faces have 2.9 hydroxyl groups per nm². The oxide was melted and quenched alone, between flat walls, on the learned potential NEP89, and then annealed on the learned potential PET-MAD, while a restraint kept the film from polarising along the normal. This one was chosen from 8 that r²SCAN+rVV10 relaxed, by their energies, gaps, built-in fields and odd coordinations. r²SCAN+rVV10 aged it by keeping whichever of 252 local disturbances lowered it without ordering the glass further, and relaxed its atoms and its period. It is one model of many possible local structures.", "method": "Plane-wave PAW DFT in our DFT code, with waves that fade out about a cutoff of 510 eV and end at 561, the one k-point (¼, ¼, ¼) and 0.01 eV of Gaussian smearing. A model of springs sketched routes for this step, with its possible partners and the sides from which they meet. A learned potential followed those, and proposed 4 routes. The meta-GGA r²SCAN took a single point at each one's top, and relaxed the ends of each, with all atoms free in a fixed lattice. It ran a climbing-image nudged elastic band of five inner images on 2 of them, and the one with about the lowest top is given, with a preference for the named bonds and for low ends. The screened hybrid HSE06 then relaxed that route's ends and band again. The values in the double range-separated hybrid HISS are single points on HSE06's structures. In this stack r²SCAN has rVV10 and HSE06 has D3(BJ), and the others have no dispersion. A charge's periodic images are removed by this study's own solution of Komsa and Pasquarello's model for layered dielectrics. A band edge is the bulk's in the same functional, lined up by the potential in its layer. In the model that corrects for periodic images, the sheet has its bulk crystal's permittivities over one layer's spacing, and a further 0.6 Å of vacuum, with smoothed edges, parts it from the insulator on each side. That width was fitted to the far atoms' potentials in 58 charged states of such stacks with glasses, and in five with h-BN. Every functional's start, top and end were solved with a search for lower electronic states. This is one step at one site of one model, and another mechanism can be lower. The energies have no vibrations, tunnelling or temperature.", "known_errors": "Against 10 measured activation energies of H₂'s reaction with dangling bonds and of the H's loss, with zero-point terms, HSE06 was 0.35 eV off on average (16% of their size). That missed our marks, but beat predicting no change between like cases. The others' mean misses were: HISS 0.36 eV (17%), r²SCAN 0.39 eV (18%). At the Si and Ge of a channel, its barriers counted from H₂ in the gas were on average 0.33 eV too low (21%), and its energies to free an H atom 0.48 eV too high (18%). Some of the measured barriers count from H₂ dissolved in the oxide, which could move that first error by 0.1 eV (6%) either way. Those are all in Si, SiGe, SiC or SiO₂, and no other material's, passivant's or step's energy was checked. In 162 cases drawn at random, a wider search from another seed found a top over 0.1 eV lower in r²SCAN for 11, by up to 1.05 eV (65% of its barrier). In 124 cases, VASP's r²SCAN barrier on the same structures differed by 0.01 eV on average (0.9%).", "notes": ["In r²SCAN another route's start, with the reactants placed otherwise, lies 0.45 eV under this one's, so the barrier from there is that much higher.", "In r²SCAN another route's end, with the products placed otherwise, lies 0.13 eV under this one's, so the barrier from there is that much higher."], "conventions": "The reaction energy is the end's less the start's. Each is this route's own local minimum, with the reactants or the products side by side, and their lowest form can lie well under it. Atoms keep their numbers in the clean stack, but for added ones and the site's own H, which follow those, and z runs across the layers. Each near atom is given in one periodic image, so a bond may cross the cell's edge. An IAO charge is an atom's charge in our DFT code's intrinsic atomic orbitals. This thin cell's gap is wider than the bulk's, so it can hold a carrier on atoms that it would leave in a thick layer.", "bonds_in_HSE06": {"broken": ["O104–H200"], "formed": ["H199–H200"]}, "barrier_eV": {"HSE06": 0.4, "HISS": 0.47, "r²SCAN": 0.31}, "reverse_barrier_eV": {"HSE06": 0.08, "HISS": 0.12, "r²SCAN": 0.08}, "reaction_energy_eV": {"HSE06": 0.31, "HISS": 0.35, "r²SCAN": 0.22}, "agreement_of_the_functionals": {"spread_of_the_barrier": "0.16 eV, or 40% of HSE06's barrier", "all_give_the_reaction_energy_one_sign": true}, "paths": {"HSE06": {"distance_along_it_angstrom": [0.0, 0.27, 0.52, 0.81, 1.17, 1.5, 1.81], "uncorrected_energy_eV": [0.0, 0.02, 0.19, 0.39, 0.34, 0.31, 0.3], "lengths_angstrom": {"Hf52–H199": [3.2, 3.18, 3.14, 3.12, 2.97, 2.86, 2.83], "Hf71–H199": [2.11, 2.12, 2.13, 2.18, 2.26, 2.33, 2.38], "Hf88–H199": [2.1, 2.15, 2.24, 2.29, 2.38, 2.4, 2.39], "O104–H200": [0.99, 1.0, 1.08, 1.41, 1.71, 1.91, 2.1], "H199–H200": [1.47, 1.37, 1.15, 0.88, 0.79, 0.77, 0.77]}}, "r²SCAN": {"distance_along_it_angstrom": [0.0, 0.23, 0.47, 0.75, 1.1, 1.42, 1.75], "uncorrected_energy_eV": [0.0, 0.02, 0.15, 0.3, 0.26, 0.23, 0.22], "lengths_angstrom": {"Hf52–H199": [3.19, 3.17, 3.13, 3.11, 2.96, 2.85, 2.81], "Hf71–H199": [2.11, 2.11, 2.13, 2.18, 2.26, 2.33, 2.39], "Hf88–H199": [2.1, 2.15, 2.23, 2.29, 2.37, 2.39, 2.39], "O104–H200": [1.0, 1.01, 1.11, 1.42, 1.71, 1.91, 2.11], "H199–H200": [1.44, 1.35, 1.13, 0.88, 0.79, 0.77, 0.77]}}}, "hydrogen's_vibrations_in_r²SCAN": {"moving_atoms_with_all_others_held": ["H199", "H200"], "harmonic_modes_per_cm": {"start": [753, 857, 985, 1066, 1367, 2983], "top": ["385i", 599, 857, 1190, 1579, 2428], "end": [334, 444, 710, 748, 1016, 3995]}, "zero_point_energy_to_add_eV": {"barrier": {"H": -0.084, "D": -0.06}, "reverse_barrier": {"H": -0.037, "D": -0.026}, "reaction_energy": {"H": -0.047, "D": -0.034}}}, "rates": {"about": "Estimates as (kT/h) exp(−barrier/kT), with any zero-point term above, and with no entropy or tunnelling. They are for atoms that already lie as at that end, so the supply of a reactant isn't in them. A barrier under 0.15 eV has none, nor has a path with no top between its ends, or an end that is held or that lies over a dip. The isotope ratio is from the harmonic partition functions of the modes above. An error of 0.1 eV is a factor of 18 at 125 °C, and of 6 at 400 °C.", "forward at 125 °C": {"log10_per_second": {"HSE06": 8.9, "HISS": 8.0, "r²SCAN": 10.1}, "spread_in_decades": 2.1, "rate_over_that_with_D_for_every_moving_H": 2.1}, "forward at 400 °C": {"log10_per_second": {"HSE06": 10.8, "HISS": 10.3, "r²SCAN": 11.5}, "spread_in_decades": 1.2, "rate_over_that_with_D_for_every_moving_H": 1.7}}, "electrons_in_HSE06": {"gap of monolayer MoS₂, eV": 2.12, "start": {"iao_charges": {"H199": -0.33, "H200": 0.34, "Hf88": 1.48, "Hf52": 1.57, "Hf71": 1.5, "O104": -0.75}}, "top": {"iao_charges": {"H199": -0.14, "H200": 0.18, "Hf88": 1.51, "Hf52": 1.56, "Hf71": 1.52, "O104": -0.81}}, "end": {"iao_charges": {"H199": 0.0, "H200": 0.1, "Hf88": 1.52, "Hf52": 1.55, "Hf71": 1.54, "O104": -0.84}}}, "ends_in_HSE06": {"start": [{"atom": "H199", "bonds_angstrom": {"Hf88": 2.096, "Hf71": 2.106}, "bond_angles_degrees": [141.1]}, {"atom": "H200", "bonds_angstrom": {"O104": 0.985}}, {"atom": "Hf88", "bonds_angstrom": {"O120": 2.041, "O176": 2.046, "O100": 2.091, "H199": 2.096, "O110": 2.112, "O180": 2.157}}, {"atom": "Hf52", "bonds_angstrom": {"O95": 2.013, "O108": 2.067, "O174": 2.091, "O143": 2.1, "O168": 2.13, "O186": 2.302}}, {"atom": "Hf71", "bonds_angstrom": {"O151": 2.026, "O179": 2.026, "H199": 2.106, "O185": 2.126, "O186": 2.131, "O150": 2.147, "O107": 2.49}}, {"atom": "O104", "bonds_angstrom": {"H200": 0.985, "Hf93": 2.19, "Hf84": 2.341, "Hf72": 2.342}, "bond_angles_degrees": [94.5, 95.2, 96.8, 113.1, 119.0, 125.1]}], "end": [{"atom": "H199", "bonds_angstrom": {"H200": 0.765, "Hf71": 2.384}, "bond_angles_degrees": [86.8]}, {"atom": "H200", "bonds_angstrom": {"H199": 0.765, "Hf88": 2.31}, "bond_angles_degrees": [86.7]}, {"atom": "Hf88", "bonds_angstrom": {"O176": 2.043, "O120": 2.052, "O180": 2.088, "O110": 2.118, "O100": 2.133, "O104": 2.28, "H200": 2.31}}, {"atom": "Hf52", "bonds_angstrom": {"O95": 2.008, "O108": 2.053, "O143": 2.07, "O174": 2.087, "O168": 2.125, "O186": 2.377}}, {"atom": "Hf71", "bonds_angstrom": {"O151": 1.997, "O179": 2.018, "O150": 2.077, "O185": 2.085, "O186": 2.144, "H199": 2.384, "O107": 2.601}}, {"atom": "O104", "bonds_angstrom": {"Hf93": 2.143, "Hf84": 2.21, "Hf88": 2.28, "Hf72": 2.377}, "bond_angles_degrees": [88.4, 91.7, 95.4, 97.5, 120.7, 165.0]}]}, "near_atoms_in_HSE06_angstrom": {"start": {"H200": [0.2, -0.41, 0.13], "H199": [-0.41, 0.87, -0.29], "O104": [1.04, -0.91, 0.19], "Hf88": [1.35, 0.89, -1.42], "O110": [0.24, -0.68, -2.3], "Hf71": [-1.1, 1.22, 1.67], "O185": [-0.88, -0.82, 2.23], "O176": [2.5, 1.31, 0.22], "O130": [-1.11, -2.71, 0.17], "O179": [0.32, 2.64, 1.4], "Hf72": [0.18, -2.52, 1.66], "Hf93": [1.33, -2.3, -1.48], "O186": [-2.88, 0.71, 0.61], "Hf84": [2.89, -0.31, 1.5], "O100": [0.76, 2.86, -1.83], "O180": [2.78, -0.68, -1.79], "O173": [1.82, -1.57, 2.65], "O107": [-1.87, 3.14, 0.28], "O102": [1.44, -3.4, 0.32], "Hf52": [-3.29, 0.63, -1.66], "O168": [-1.97, 2.03, -2.56], "O150": [-0.44, 1.2, 3.71], "O120": [1.83, 1.07, -3.4], "Hf58": [-1.12, 3.65, -1.58], "O108": [-4.0, -1.11, -0.79], "O151": [-2.35, 2.48, 2.64], "O95": [-2.79, -0.22, -3.41], "O174": [-4.36, 2.27, -0.93], "O143": [-5.04, 0.85, -2.8]}, "top, those over 0.1 Å from the start": {"H200": [0.0, 0.0, 0.0], "H199": [-0.52, 0.66, -0.26], "Hf71": [-1.11, 1.2, 1.77]}, "end, those over 0.1 Å from the start": {"H200": [-0.56, 0.28, -0.42], "H199": [-0.77, 1.0, -0.55], "O104": [1.14, -0.81, 0.16], "Hf88": [1.47, 0.83, -1.39], "Hf71": [-1.1, 1.18, 1.8], "O185": [-0.91, -0.82, 2.34], "O176": [2.6, 1.35, 0.23], "O179": [0.3, 2.54, 1.31], "Hf72": [0.2, -2.43, 1.63]}}, "other_routes_in_r²SCAN": ["Its top lies 0.19 eV over the given one's."], "run_times": ["r²SCAN relaxation in our DFT code (198 atoms): 98 s on 16 vCPUs (AMD EPYC).", "r²SCAN single point with a search for lower states in our DFT code, 4 runs (198 to 199 atoms): 454 to 1,208 s each on 16 vCPUs (AMD EPYC, Intel Xeon).", "sketches of the reaction's routes from a model of springs: 3 s on 2 vCPUs (Intel Xeon).", "searches for saddles and their ends with a learned potential, and not DFT (199 atoms): 54 s on one shared H100.", "r²SCAN single point in our DFT code, 4 runs (199 atoms): 64 to 98 s each on 16 vCPUs (AMD EPYC, Intel Xeon).", "r²SCAN relaxation of a reaction's end in our DFT code, 8 runs (199 atoms): 132 to 482 s each on 16 vCPUs (AMD EPYC, Intel Xeon).", "r²SCAN elastic band in our DFT code, 2 runs (199 atoms): 1,437 to 1,873 s each on 16 vCPUs (Intel Xeon).", "HSE06 relaxation in our DFT code (198 atoms): 648 s on 16 vCPUs (AMD EPYC).", "HSE06 single point with a search for lower states in our DFT code (198 atoms): 58 s on one H200.", "HSE06 relaxation of a reaction's end in our DFT code, 2 runs (199 atoms): 477 to 541 s each on 16 vCPUs (AMD EPYC).", "HSE06 elastic band in our DFT code (199 atoms): 2,901 s on 32 vCPUs (AMD EPYC).", "HSE06 single point with a search for lower states in our DFT code, 3 runs (199 atoms): 1,614 to 2,044 s each on 32 vCPUs (AMD EPYC).", "HISS single point with a search for lower states in our DFT code, 3 runs (199 atoms): 1,465 to 2,679 s each on 32 vCPUs (AMD EPYC, Intel Xeon).", "HISS single point with a search for lower states in our DFT code (198 atoms): 92 s on one H100.", "r²SCAN displacements of hydrogen in our DFT code, 3 runs (199 atoms): 407 to 941 s each on 16 vCPUs (AMD EPYC, AMD EPYC 9755, Intel Xeon)."]}